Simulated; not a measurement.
{"formula": "SrLaC4", "space_group": "C2/m", "property": "Bader charges", "method": {"name": "r²SCAN, with Bader's analysis of the density", "program": "our DFT code", "known_error": "In our tests on over 100 crystals, our DFT code's and VASP's mean charges of an element differed by 0.01 e in the median, and by about 0.3 e at most, in perchlorates, where our DFT code's match a calculation with all the electrons."}, "notes": ["Sites are numbered by element in the order of the structure's list, and are given only where an element's atoms differ by 0.05 e or more.", "A Bader charge is not an oxidation state: in a salt it's usually smaller, and in an alloy it also counts how the atoms share the space.", "Our own script averages the atoms' charges, and gives any maximum of the density on a bond between two like atoms of a non-metal or metalloid to those atoms.", "Electrons between the atoms, as in an electride, count as an atom's unless the density has a maximum there."], "values": {"mean_charges_e": {"Sr": 1.54, "La": 1.92, "C": -0.86}, "charges_of_unlike_sites_e": {"C1": -0.83, "C2": -0.9}, "mean_basin_volumes_Å3": {"Sr": 18.2, "La": 20.8, "C": 17.1}}, "structure": {"cell": {"a": 7.728, "b": 4.004, "c": 7.845, "beta": 117.9}, "sites": [["Sr", "2a", 0, 0, 0], ["La", "2d", 0, 0.5, 0.5], ["C", "4i", 0.197, 0, 0.7879], ["C", "4i", 0.2921, 0, 0.6924]], "relaxed_in": "r²SCAN", "starting_structure": "a calculated one from the Alexandria database"}, "ground_state": {"method": "r²SCAN", "program": "our DFT code", "energy_above_hull_meV_per_atom": 25, "magnetic_order": "none"}, "run_times": {"this_property": ["Our DFT code, r²SCAN single point with Bader charges (6 atoms, 864 k-points): 18 s on 4 vCPUs (Intel Xeon)."]}}